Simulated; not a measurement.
{"property": "migration barrier, by several methods", "host": "HfO2", "host_structure": "polar orthorhombic", "defect": "interstitial He", "charge": 0, "unpaired_electrons": 0, "definition": "The highest point of the lowest path that was found on which the guest can travel without end in at least one direction, counted from the defect's lowest form (a form is a relaxed local minimum), at a fixed charge and spin. As for diffusion in equilibrium, the path needn't pass through that form, though a guest that starts there has to get out of it first. The guest may take a host atom's site while that atom stays beside it (within 3.3 Å for the lowest form, unless the path has a lower one, and about 4.7 Å on the way, or 0.3 Å more in the larger cell). It leaves out the energy to form the defect, and any trapping at others. That path is r²SCAN's, for travel along [0 0 1]. Only this charge was tried. It needn't be the stable one at a given Fermi level.", "in_every_method": "The structures are r²SCAN's, in fixed supercells on the host's r²SCAN lattice, and the other methods' values are at those. A method shares the doubts of those that it builds on. There is no zero-point, thermal or spin–orbit term, and the two functionals have no added dispersion term. The values are for supercells with no spin polarisation, and a state with opposite moments on two parts of the defect can be lower.", "check_against_measurements": "The only measured barriers of interstitials in oxides were of H, Li and He in TiO₂, SnO₂ and In₂O₃. The methods agreed far better with each other than with those. The search can miss a lower form or path, which no later method would mend, and a measured barrier can include trapping or be along a harder direction.", "methods": [{"method": "r²SCAN", "program": "dft", "how": "Plane-wave PAW DFT, on the host's r²SCAN lattice, with the supercell fixed and all atoms free. Forms were relaxed from many starts and joined by climbing-image elastic bands, in r²SCAN at 420 eV, in 96 sites with one mean-value k-point. The search then went on from its low forms and hops in 288 sites with the Γ point. In all it took 65 relaxations and 25 bands in r²SCAN. r²SCAN's barrier is from single points on the deciding structures, at 520 eV with one mean-value k-point. Those runs were made earlier, and aren't among the times below.", "known_error": "It missed 5 measured barriers in oxides by 0.42 eV on average (at worst 1.16 too low).", "barrier_eV": 1.42}, {"method": "HSE06", "program": "dft", "how": "r²SCAN's value, plus the change from r²SCAN to HSE06 in self-consistent single points, in 96 sites at 520 eV with one mean-value k-point.", "known_error": "It missed 5 measured barriers in oxides by 0.44 eV on average (at worst 1.17 too low).", "barrier_eV": 1.42}, {"method": "RPA+ on r²SCAN's orbitals", "program": "dft", "how": "r²SCAN's value, plus the change from r²SCAN to exact exchange with random-phase correlation and a local short-range correction, evaluated once on r²SCAN's orbitals. That is for the whole cell of 96 sites at 500 eV, without the cores' correlation, at the one k-point (½, ½, 0).", "known_error": "It missed 5 measured barriers in oxides by 0.47 eV on average (at worst 1.16 too low). Another k-point moved its change by up to 0.24 eV in a test with a small gap, and by 0.03 or less in four others.", "barrier_eV": 1.49, "each_run_with_its_scf": ["66.0 minutes on 60 vCPUs, with 39 GiB", "57.8 minutes on 60 vCPUs, with 38 GiB"]}, {"method": "RPA+ on HSE06's orbitals", "program": "dft", "how": "HSE06's value, plus the change from HSE06 to exact exchange with random-phase correlation and a local short-range correction, evaluated once on HSE06's orbitals. That is for the whole cell of 96 sites at 500 eV, without the cores' correlation, at the one k-point (½, ½, 0).", "known_error": "It missed 5 measured barriers in oxides by 0.47 eV on average (at worst 1.16 too low). Other k-points moved its change by up to 0.05 eV in five hops in Si and Ge.", "barrier_eV": 1.49, "each_run_with_its_scf": ["84.0 minutes on 60 vCPUs, with 60 GiB", "90.5 minutes on 60 vCPUs, with 60 GiB"]}, {"method": "CCSD(T) embedded in RPA+", "program": "dft", "how": "The value in RPA+ on HSE06's orbitals, plus the change when coupled cluster with singles, doubles and perturbative triples replaces it for a region around the defect, in the same cell and at the same k-point. It keeps about 8 to 11 virtual natural orbitals for each occupied one, with an MP2 correction for more. The rest of the crystal stays in RPA+.", "known_error": "It missed 5 measured barriers in oxides by 0.46 eV on average (at worst 1.13 too low). A larger region or more virtual orbitals moved it by up to 0.03 eV in five simple closed-shell hops.", "why_null": "It wasn't run, since a region of whole shells, with all the nearest neighbours of the atoms that change, would have over about 48 occupied orbitals, the limit that was set for these machines' memory.", "barrier_eV": null}], "structures": {"about": "r²SCAN's places in the smaller cell, in Å, of the atoms near the change, at the minimum and then at the saddle, where like atoms are paired by nearness. The saddle needn't lie beside the minimum, so the arrows needn't show a single hop, and an atom's periodic image may be nearer to the guest than the place that is shown.", "unit_cell_ang": [[5.246, 0.0, 0.0], [0.0, 5.03, 0.0], [0.0, 0.0, 5.059]], "supercell_ang": [[10.493, 0.0, 0.0], [5.246, 10.061, 0.0], [5.246, 0.0, 10.118]], "atoms": ["He 0.00 0.00 0.00 → 1.14 -0.06 -1.23", "O 1.04 1.11 -1.64 → 0.64 1.62 -1.94", "O 1.72 -1.53 -1.09 → 1.94 -1.80 -0.90", "Hf 2.66 0.16 -0.38 → 2.80 -0.03 -0.20", "O -1.01 -1.05 -1.33 → -0.81 -0.85 -1.09", "Hf 0.03 2.51 -0.36 → -0.06 2.57 -0.36", "O 1.34 1.20 0.92 → 1.29 1.11 0.76", "Hf -0.34 0.12 -2.94 → -0.42 0.20 -2.97", "Hf 2.29 2.48 -2.92 → 2.24 2.52 -2.89", "O 0.54 -1.57 1.44 → 0.58 -1.55 1.43", "Hf -0.31 0.14 2.18 → -0.32 0.13 2.12", "O -1.36 1.52 0.90 → -1.36 1.49 0.87", "O 1.77 3.47 -1.11 → 1.77 3.53 -1.05", "O 1.25 1.12 -4.18 → 1.24 1.11 -4.22", "O -1.56 1.46 -1.63 → -1.76 1.43 -1.66", "Hf -0.01 -2.58 -0.41 → 0.03 -2.57 -0.39", "O -2.05 -0.86 1.39 → -2.06 -0.87 1.45", "Hf -2.63 0.13 -0.40 → -2.64 0.11 -0.37", "O 3.68 1.51 -1.65 → 3.50 1.39 -1.61", "O 0.55 3.49 -3.63 → 0.58 3.59 -3.77", "O 0.57 -1.54 -3.67 → 0.55 -1.54 -3.53", "O -1.37 1.52 -4.18 → -1.41 1.57 -4.20", "O -0.85 4.18 -1.10 → -0.89 4.19 -1.16", "O 3.17 -0.85 -3.63 → 3.14 -0.86 -3.60", "Hf 2.29 -2.54 -2.91 → 2.31 -2.56 -2.89"]}, "run_times": ["r²SCAN single point, in the DFT code, 2 runs (97 atoms): 17 s each on 16 vCPUs (AMD EPYC).", "HSE06 single point, in the DFT code, 2 runs (97 atoms): 124 to 143 s each on 16 vCPUs (AMD EPYC).", "RPA+ single point on r²SCAN's orbitals, in the DFT code, 2 runs (97 atoms): 3,470 to 3,960 s each on 60 vCPUs (Intel Xeon).", "RPA+ single point on HSE06's orbitals, in the DFT code, 2 runs (97 atoms): 5,039 to 5,432 s each on 60 vCPUs (Intel Xeon)."]}